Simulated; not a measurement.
{"formula": "PtS2", "space_group": "R-3m", "property": "point defect", "of": {"defect": "O on S's site"}, "method": {"name": "r²SCAN+rVV10 supercell at one k-point, searched from several starting structures in PBEsol, corrected for its size, and set against HSE06's band edges", "program": "VASP 6.6.1, with our DFT code for the band edges and the permittivity, and pydefect 0.10.1 for the correction"}, "notes": ["Charges from +2 to −2 were calculated, in a supercell of 48 atoms whose images lie 10.2 Å apart. There, at one mean-value k-point, away from Γ, VASP relaxed 14 defect structures with PBEsol, and then, with r²SCAN+rVV10, the best at each charge that the defect held. A relaxation stops, often at its first step in the second functional, once it is predicted to gain under 4 meV more in the first or 8 meV in the second, and that gain is counted. One that runs out of steps may have up to 50 meV left. The size correction (after Kumagai and Oba) uses a static permittivity of 4.1 to 13.3 by axis.", "O₂ is taken as no richer than at 1000 K and 1 bar, and all else is at 0 K.", "An electron that might trap itself beside it wasn't sought. Only the nearest neighbours are listed, so longer bonds may be left out.", "The remaining notes are on the crystal's structure and ground state.", "The gap in r²SCAN+rVV10 is typically 20 to 30% too narrow, by our tests."], "caution": "Some of these results are doubtful; see the notes after them.", "values": {"host_band_gap_eV": 2.07, "stable_charges": [0], "transition_levels": [], "formation_energy_with_fermi_level_at_valence_band_top_eV": {"0": 1.36, "-1": 3.51}, "formation_energy_with_fermi_level_in_mid_gap_eV": 1.36, "growth_for_these_energies": {"favours_the_defect": "most", "chemical_potentials_from_elements_at_0_K_eV": {"O": -1.51, "S": -0.18}, "in_equilibrium_with": ["solid PtS from the Materials Project", "solid SO₂ from the Materials Project"]}}, "structure": {"cell": {"a": 3.523, "c": 18.561}, "sites": [["Pt", "3a", 0, 0, 0], ["S", "6c", 0, 0, 0.4005]], "relaxed_in": "r²SCAN+rVV10", "starting_structure": "a calculated one from the Alexandria database"}, "ground_state": {"method": "r²SCAN+rVV10", "program": "our DFT code", "energy_above_hull_meV_per_atom": 38, "magnetic_order": "none"}, "notes_on_the_results": {"notes": ["Aligned by the mean electrostatic potential, HSE06's valence-band top lies 0.30 eV below r²SCAN+rVV10's, and its conduction-band bottom 0.28 eV above r²SCAN+rVV10's, whose gap is 1.49 eV with the supercell's settings. These values leave out spin–orbit coupling, which widens the ground state's gap by 0.03 eV. Unless it is said below, a deep level stays put while those edges move, so its depth changes by that edge's shift.", "The defect is neutral at every Fermi level, with no level in the gap. No negative state was found to be stable in the gap (though the crossing (0/−1) lies only 0.07 eV inside the conduction band).", "At a charge of 0, it has 3 Pt at 2.16 Å, where S had 3 Pt at 2.39 Å, and lies 0.4 Å off the site.", "With the Fermi level at the valence-band top, the formation energy is 3.14 eV at a charge of +2, 3.60 eV at +1 and 6.62 eV at −2. By these runs those charges are never stable, and in a larger cell the defect may not keep them.", "The remaining notes are on the crystal's structure and ground state.", "The crystal lies 38 meV per atom above another structure of this formula, a measured one (COD 1541044) in space group P-3m1."], "on_the_method": {"known_error": "This sort of defect wasn't checked systematically, but donors' levels deeper than 0.1 eV were 0.4 eV from measured ones on average, and anion vacancies' 0.6 eV; formation energies were 0.5 eV off for Schottky and Frenkel pairs, nearly all in halides, and a like calculation of neutral oxygen vacancies was 0.8 eV off."}}, "run_times": {"this_property": ["Our DFT code, r²SCAN single point, 2 runs (3 atoms): 3 s (196 k-points) and 5 s (578 k-points) on 4 vCPUs (AMD EPYC).", "Our DFT code, r²SCAN single point with band energies, 3 runs (3 atoms, 196 k-points): from 3 s (bands at 100 k-points) to 5 s (bands at 70 k-points) on 4 vCPUs (AMD EPYC), summing to 11 s.", "Our DFT code, HSE06 single point with band energies (3 atoms, 196 k-points, bands at 6 k-points): 31 s on 16 vCPUs (AMD EPYC).", "Our DFT code, r²SCAN single point with band energies (3 atoms, 256 k-points, bands at 4 k-points): 5 s on 4 vCPUs (AMD EPYC).", "Our DFT code, r²SCAN DFPT Γ-point phonons, permittivity and Born charges with their ground state (3 atoms, 256 k-points, further k-points of its own for the field's response): 29 s on 4 vCPUs (AMD EPYC).", "pydefect, finite-size charge corrections, 15 runs: 2 to 3 s each on 4 vCPUs (AMD EPYC), summing to 32 s.", "Its runs, timed or not, include those on the perfect crystal, and any on an element, but not those behind its hull of competing phases."]}}